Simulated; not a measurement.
{"formula": "Sr3AlAs3", "space_group": "Pnma", "property": "refractive index and optical absorption", "method": {"name": "r²SCAN+rVV10 by independent particles, moved to HSE06's gap, without excitons, local fields, phonons or spin–orbit coupling", "program": "dft", "known_error": "In our tests on 54 crystals with direct gaps over 1.2 eV, it missed the refractive index measured below the gap by 3% on average, while Abbe numbers were about a quarter too high, and absorption near the edge was often only half the measured."}, "notes": ["The onsets share the error of HSE06's gap. In our tests on 150 semiconductors to which it gave 1 to 4 eV, HSE06 missed the measured gap by 0.3 eV on average, and was up to about 1 eV too narrow in ionic ones."], "caution": "Some of these results are doubtful; see the notes after them.", "values": {"refractive_index_at_long_wavelengths": 2.87, "electronic_permittivity": 8.21, "refractive_index_at_589_nm": 3.31, "refractive_index_at_589_nm_by_polarisation": {"along a": 3.26, "along b": 3.36, "along c": 3.31}, "birefringence_at_long_wavelengths": 0.072, "birefringence_at_589_nm": 0.097, "abbe_number": null, "onset_of_direct_absorption_at_1_per_μm_eV": 1.49, "onset_above_band_gap_eV": 0.29, "onset_of_direct_absorption_at_10_per_μm_eV": 2.61, "direct_absorption_at_589_nm_per_μm": 5.2, "efficiency_of_an_ideal_solar_cell_0.5_μm_thick_by_direct_absorption_percent": 23.2}, "structure": {"cell": {"a": 12.951, "b": 4.364, "c": 13.847}, "sites": [["Sr", "4c", 0.0761, 0.25, 0.105], ["Sr", "4c", 0.2752, 0.25, 0.292], ["Sr", "4c", 0.3612, 0.25, -0.0018], ["Al", "4c", 0.0593, 0.25, 0.7043], ["As", "4c", 0.0379, 0.25, 0.3454], ["As", "4c", 0.0934, 0.25, 0.8817], ["As", "4c", 0.2348, 0.25, 0.6261]], "relaxed_in": "r²SCAN+rVV10", "starting_structure": "a guess, made by putting other elements into another crystal's structure, and relaxing or resizing it with learned potentials"}, "ground_state": {"method": "r²SCAN+rVV10", "program": "dft", "energy_above_hull_meV_per_atom": 14, "magnetic_order": "none"}, "notes_on_the_results": {"notes": ["Every transition is moved up by 0.28 eV, which makes the least direct gap 1.20 eV, as in HSE06. That is also its band gap.", "The transition across r²SCAN+rVV10's least direct gap, at Γ, is forbidden or nearly so: its Kane energy 2|p|²/m is under 0.01 eV. The first transition at that point whose mean Kane energy is 1 eV or more lies 0.34 eV higher.", "Some polarisation reaches 1 per μm at 1.46 eV, and at 1.68 eV all of them do, a spread of 0.23 eV. By axis, it is first reached at 1.68 eV along a, 1.46 eV along b and 1.66 eV along c.", "Up to 8 eV, the mean ε₂, smoothed by 0.1 eV, has a peak of 13 at 4.0 eV.", "Light of 589 nm lies above the direct gap, so the index there is the real part of a complex one, which we haven't tested and which can change fast with the wavelength. The mean index rises by 0.3943 from 656 to 486 nm, for an Abbe number of 5.8, which doesn't count, since the crystal absorbs at or near those wavelengths.", "Sunlight (AM1.5G) offers 40.0 mA/cm² above the band gap of 1.20 eV, of which a film 500 nm thick on a mirror, with no reflection at its front, absorbs 28.1. With only the radiative loss of a perfect absorber with that gap, a film's efficiency would be 23.2%.", "Spin–orbit coupling, which is left out, narrows the band gap by 0.05 eV, and may move the onsets by as much.", "The remaining notes are on the crystal's structure and ground state.", "The crystal lies 14 meV per atom above another structure of this formula, a measured one (COD 1540506) in space group Cmce.", "At its size, the gap in r²SCAN+rVV10 is typically 20 to 40% too narrow, by our tests, and can be under half the real one."]}, "run_times": {"this_property": ["HSE06 single point with band energies (28 atoms, 12 k-points, bands at 2 k-points): 49 s on 32 vCPUs (AMD EPYC).", "r²SCAN+rVV10 single point with independent-particle optics (28 atoms, 60 k-points, 30-point k-mesh for the optics, 355 bands, k·p interpolation between the k-points): 1.8 min on 16 vCPUs (AMD EPYC).", "r²SCAN+rVV10 single point with independent-particle optics (28 atoms, 60 k-points, 1 k-point for the optics, 103 empty bands): 47 s on 16 vCPUs (AMD EPYC).", "Together these used 68 vCPU-minutes."]}}